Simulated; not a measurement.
{"formula": "NaY2TaO6", "space_group": "R3", "property": "refractive index and optical absorption", "method": {"name": "r²SCAN by independent particles, moved to HSE06's gap, without excitons, local fields, phonons or spin–orbit coupling", "program": "dft", "known_error": "In our tests on 54 crystals with direct gaps over 1.2 eV, it missed the refractive index measured below the gap by 3% on average, while Abbe numbers were about a quarter too high, and absorption near the edge was often only half the measured."}, "notes": ["The onsets share the error of HSE06's gap. In our tests on 35 oxides of early transition metals to which it gave over 4 eV, HSE06's gap was always wider than the measured one, mostly an edge of absorption, by 1.0 eV on average.", "Coordinates of k are in the reciprocal axes of the conventional cell.", "The remaining notes are on the crystal's structure and ground state.", "In a wide-gap oxide of Ti, V, Nb, Ta, Mo or W, the gap in r²SCAN is typically 0 to 15% below the measured edge of absorption, by our tests."], "caution": "Some of these results are doubtful; see the notes after them.", "structure": {"cell": {"a": 5.63, "c": 14.845}, "sites": [["Na", "3a", 0, 0, 0], ["Y", "3a", 0, 0, 0.2209], ["Y", "3a", 0, 0, 0.724], ["Ta", "3a", 0, 0, 0.5163], ["O", "9b", 0.0427, 0.3465, 0.1204], ["O", "9b", 0.0685, 0.6786, 0.2749]], "relaxed_in": "r²SCAN", "starting_structure": "a calculated one from the Alexandria database"}, "values": {"refractive_index_at_long_wavelengths": 1.9, "electronic_permittivity": 3.61, "refractive_index_at_589_nm": 1.93, "refractive_index_at_589_nm_by_polarisation": {"across c": 1.94, "along c": 1.91}, "birefringence_at_long_wavelengths": 0.035, "birefringence_at_589_nm": 0.038, "abbe_number": 42, "onset_of_direct_absorption_at_1_per_μm_eV": 6.21, "onset_above_band_gap_eV": 0.04, "onset_of_direct_absorption_at_10_per_μm_eV": 6.27, "direct_absorption_at_589_nm_per_μm": 0, "efficiency_of_an_ideal_solar_cell_0.5_μm_thick_by_direct_absorption_percent": 0.0}, "ground_state": {"method": "r²SCAN", "program": "dft", "energy_above_hull_meV_per_atom": 46, "magnetic_order": "none"}, "notes_on_the_results": {"notes": ["Every transition is moved up by 1.14 eV, which makes the least direct gap 6.21 eV, as in HSE06. The band gap in HSE06 is 6.18 eV, and without phonons nothing is absorbed between the two.", "The transition across r²SCAN's least direct gap, at a point near k = (0.52, −0.15, 0.44), is weak: its Kane energy 2|p|²/m is 0.12 eV, as a mean over polarisations (0.06 across c and 0.23 along c). The first transition at that point whose mean Kane energy is 1 eV or more lies 0.75 eV higher. But absorption is strong just above that gap, so the transition across the least direct gap doesn't describe the edge.", "Up to 13 eV, the mean ε₂, smoothed by 0.1 eV, has 5 peaks, of which the lowest in energy and the most prominent are 5.1 at 7.2 eV, 4.8 at 8.5 eV, 4.4 at 9.9 eV and 4.9 at 12.0 eV.", "Spin–orbit coupling, which is left out, narrows the least direct gap by 0.06 eV, and may move the onsets by as much.", "The remaining notes are on the crystal's structure and ground state.", "Another structure of this formula, one built by analogy with a form of NaLa₂TaO₆, in space group P2_1/c, lies 14 meV per atom below the crystal."]}, "run_times": {"this_property": ["HSE06 single point with band energies (10 atoms, 50 k-points, bands at 5 k-points): 9 s on 16 vCPUs (AMD EPYC).", "r²SCAN single point with independent-particle optics (10 atoms, 5×5×5 k-mesh, 85 bands, k·p interpolation between the k-points): 54 s on 4 vCPUs (Intel Xeon).", "r²SCAN single point with independent-particle optics (10 atoms, 5×5×5 k-mesh, 1 k-point for the optics, 35 empty bands): 25 s on 4 vCPUs (Intel Xeon).", "Together these used 7.7 vCPU-minutes."]}}